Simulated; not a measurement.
{"formula": "InSb", "space_group": "F-43m", "property": "a dopant's or impurity's charge states, levels and formation energy", "of": {"defect": "Al on In's site"}, "series": ["Guests on In's site in InSb (F-43m)", "Al on In's site in different crystals"], "results": {"r²SCAN+rVV10": {"method": {"name": "r²SCAN+rVV10 supercell at one k-point, searched from several starting structures in PBEsol, corrected for its size, and set against HSE06's band edges, with the energies of the states that are stable or nearly so from a larger supercell of 128 atoms at four k-points", "program": "VASP 6.6.1 for the supercells and the alignment of the band edges, and our DFT code for the host's permittivities, gap in HSE06 and competing phases, with our own scripts for the search, the relaxations and the size correction", "known_error": "As it's run here, against 16 measured levels of s and p elements on a site (12 in Si or Ge), this method was 0.09 eV off on average, or 7% of the gap (34% at worst), where guessing mid-gap is 31% off. That passed our mark. It gave no value for 2 more. For impurities of all sorts it missed our pass mark in Ge, since it lacked over a fifth of the levels and it often mistook the change from one guest to another: 29 levels were 24% of the gap off on average, and mostly too high. The tests of the method as it's run here weren't blind: the calculation, and our rules for which values count, were refined after results on those cases had been seen, though nothing was fitted to them. Formation energies were checked only for 8 interstitial 3d metals in Si, and were 0.43 eV (16%) from measured ones on average, and mostly too low.", "formation_energies": "They are VASP's, all lowered by 0.02 eV, which is our DFT code's difference from it on single points at a charge of 0, each with its own elements. That is because VASP's PAW files here are lighter."}, "values": {"host_band_gap_in_HSE06_eV": 0.36, "stable_charges": [0], "transition_levels": [], "formation_energy_with_fermi_level_at_valence_band_top_eV": {"0": 0.06}, "formation_energy_with_fermi_level_in_mid_gap_eV": 0.06, "growth_for_these_energies": {"favours_the_defect": "most", "chemical_potentials_from_elements_at_0_K_eV": {"Al": -0.07, "In": 0.0}, "in_equilibrium_with": ["solid AlSb from the Materials Project"]}}, "bader_charges": {"method": "Bader's partition of r²SCAN+rVV10's density in our DFT code, on VASP's structures and spins, in units of e. They are usually much smaller than formal charges.", "by_the_cell's_charge": {"0": {"guest": 1.77, "atom_that_it_replaces": 0.53, "nearest_neighbours": [{"element": "Sb", "count": 4, "mean_charge": -0.84, "in_the_perfect_crystal": -0.53}]}}}, "second_code": {"method": "Our DFT code repeated the stable states in r²SCAN+rVV10 as single points on VASP's structures and spins, with its own PAW files and its own energies of the elements. It then searched each for a lower electronic state, with the spin free and the atoms held. The structures, the band edges, any change in a larger supercell and any hydrogen-like estimate are taken from the first calculation, so those aren't checked.", "formation_energy_from_the_elements_in_mid_gap": {"VASP_eV": 0.01, "dft_eV": -0.01}, "search_by_charge": {"0": "It found no state more than 0.05 eV lower."}}}, "HSE06": {"method": {"name": "HSE06 supercell at one k-point, with the atoms relaxed from where r²SCAN+rVV10 left them after a search in PBEsol, and corrected for its size, with r²SCAN+rVV10's changes of energy in a larger supercell of 128 atoms at four k-points", "program": "Our DFT code, after the semilocal runs in VASP 6.6.1, with our own scripts for the search, the relaxations and the size correction", "known_error": "As it's run here, against 18 measured levels of s and p elements on a site (13 in Si or Ge), this method was 0.08 eV off on average, or 9% of the gap (36% at worst), and mostly too high, where guessing mid-gap is 32% off. That passed our mark. For impurities of all sorts it missed our pass mark in Ge, since it lacked over a fifth of the levels and it often mistook the change from one guest to another: 30 levels were 24% of the gap off on average, and mostly too high. The tests of the method as it's run here weren't blind: the calculation, and our rules for which values count, were refined after results on those cases had been seen, though nothing was fitted to them."}, "values": {"host_band_gap_eV": 0.36, "stable_charges": [0], "transition_levels": []}}, "DD-RSH-CAM": {"method": {"name": "DD-RSH-CAM supercell at one k-point, with the atoms relaxed from where r²SCAN+rVV10 left them after a search in PBEsol, and corrected for its size, with r²SCAN+rVV10's changes of energy in a larger supercell of 128 atoms at four k-points", "program": "Our DFT code, after the semilocal runs in VASP 6.6.1, with our own scripts for the search, the relaxations and the size correction", "known_error": "As it's run here, against 16 measured levels of s and p elements on a site (13 in Si or Ge), this method was 0.10 eV off on average, or 10% of the gap (42% at worst), and mostly too high, where guessing mid-gap is 31% off. That passed our mark. It gave no value for 2 more. For impurities of all sorts it missed our pass mark in Ge, since it lacked over a fifth of the levels and it often mistook the change from one guest to another: 30 levels were 23% of the gap off on average, and mostly too high. The tests of the method as it's run here weren't blind: the calculation, and our rules for which values count, were refined after results on those cases had been seen, though nothing was fitted to them."}, "values": {"host_band_gap_eV": 0.44, "stable_charges": [0], "transition_levels": []}}}, "agreement": "The functionals r²SCAN+rVV10, HSE06 and DD-RSH-CAM agree that this defect stays neutral, with no donor or acceptor level. These results aren't independent: the hybrids start from r²SCAN+rVV10's structures and spins, or from each other's, and try no other charge, and r²SCAN+rVV10 takes HSE06's band edges.", "formation_energy_from_the_elements_in_mid_gap": {"about": "The guest comes from its element at 0 K, and any atom that it replaces returns to its own, so no compound limits their chemical potentials. The Fermi level is in the middle of HSE06's gap, and each method has its own lowest charge there. The elements have r²SCAN's structures and magnetic orders in each method, but for weak moments and moves worth under 0.05 eV, and any change that r²SCAN found in a larger supercell is added in each. Unless it's noted otherwise, the r²SCAN and rev-vdW-DF2 values are VASP's, shifted by our DFT code's difference from it on single points in r²SCAN. The HSE06 value comes from the same code and supercells as its levels, with no dispersion forces. The rev-vdW-DF2 value comes from single points in VASP on r²SCAN's structures and spins, at each charge within 0.5 eV of the lowest in r²SCAN. HSE06's and rev-vdW-DF2's formation energies haven't been checked against measurements.", "r²SCAN+rVV10": {"program": "VASP, shifted towards our DFT code", "charge": 0, "energy_eV": -0.01}, "HSE06": {"program": "our DFT code", "charge": 0, "energy_eV": -0.1, "by_charge_with_fermi_level_at_valence_band_top_eV": {"0": -0.1}}, "rev-vdW-DF2": {"program": "VASP, shifted towards our DFT code", "charge": 0, "energy_eV": -0.25}, "agreement": {"on_the_sign": "too near zero to tell", "spread_eV": 0.24, "spread_as_percent_of_the_mean_size": 200}}, "explaining_quantities": {"about": "These are for the first supercell, and the charges that came out stable, except those whose energy is only an estimate. Each functional relaxes from the last one's structure, and stops once it's predicted to gain under 8 meV more (16 in r²SCAN, after its first step), so distances may be a few hundredths of an Å off its own minimum, or still the last one's. One k-point can split bonds that should be equal, by as much as 6% for a soft centre in a narrow gap, and so a splitting of that size doesn't show a real distortion. A guest's move off its site may be false too. Orbitals are Kohn–Sham ones at the supercell's one k-point, which misses the band edges, and count from that functional's own valence-band top with no correction for the cell's charge, so they aren't transition levels. The nearest atoms needn't all be bonded.", "host_band_edges_on_r²SCAN+rVV10's_structure_with_the_mean_potentials_aligned": {"r²SCAN+rVV10": {"valence_band_top_eV": 0.0, "conduction_band_bottom_eV": 0.11}, "HSE06": {"valence_band_top_eV": -0.2, "conduction_band_bottom_eV": 0.16}}, "host_static_permittivity_in_HSE06_principal_values": [16.0, 16.0, 16.0], "r²SCAN+rVV10": {"moments_and_shares": "within VASP's atomic spheres", "nearest_atoms_of_the_replaced_atom_Å": {"Sb": [2.82, 2.82, 2.82, 2.82]}, "by_charge": {"0": {"no_atom_moved_in_this_functional": true, "nearest_atoms_Å": {"Sb": [2.7, 2.7, 2.7, 2.7]}, "guest_off_its_site_Å": 0.03, "largest_move_of_a_host_atom_Å": 0.14, "the_cell's_moment_μB": 0, "highest_filled_orbital": {"eV": -0.13, "percent_on_the_guest": 0}, "lowest_empty_orbital": {"eV": 1.19, "percent_on_the_guest": 1}}}}, "HSE06": {"moments_and_shares": "Hirshfeld's and Voronoi's, in our DFT code", "nearest_atoms_of_the_replaced_atom_Å": {"Sb": [2.82, 2.82, 2.82, 2.82]}, "by_charge": {"0": {"no_atom_moved_in_this_functional": true, "nearest_atoms_Å": {"Sb": [2.7, 2.7, 2.7, 2.7]}, "guest_off_its_site_Å": 0.03, "largest_move_of_a_host_atom_Å": 0.14, "the_cell's_moment_μB": 0, "highest_filled_orbital": {"eV": -0.18, "percent_on_the_guest": 1}, "lowest_empty_orbital": {"eV": 1.54, "percent_on_the_guest": 3}}}}, "DD-RSH-CAM": {"moments_and_shares": "Hirshfeld's and Voronoi's, in our DFT code", "nearest_atoms_of_the_replaced_atom_Å": {"Sb": [2.82, 2.82, 2.82, 2.82]}, "by_charge": {"0": {"no_atom_moved_in_this_functional": true, "nearest_atoms_Å": {"Sb": [2.7, 2.7, 2.7, 2.7]}, "guest_off_its_site_Å": 0.03, "largest_move_of_a_host_atom_Å": 0.14, "the_cell's_moment_μB": 0, "highest_filled_orbital": {"eV": -0.17, "percent_on_the_guest": 1}, "lowest_empty_orbital": {"eV": 1.55, "percent_on_the_guest": 3}}}}}, "structure": {"host": {"relaxed_in": "r²SCAN+rVV10", "relaxed_by": "our DFT code", "cell": {"a": 6.521}, "sites": [["In", "4a", 0, 0, 0], ["Sb", "4c", 0.25, 0.25, 0.25]], "starting_structure": "a measured one from the Crystallography Open Database"}, "defect_in_r²SCAN+rVV10": {"supercell_vectors_Å": [[9.781, 0.0, -9.781], [0.0, 9.781, -9.781], [9.781, 9.781, 0.0]], "the_16_nearest_atoms_from_the_guest_by_charge_Å": {"0": [["Sb", 1.58, -1.53, -1.57], ["Sb", 1.55, 1.58, 1.55], ["Sb", -1.57, -1.54, 1.58], ["Sb", -1.55, 1.59, -1.55], ["In", -3.24, -3.22, 0.01], ["In", 0.02, -3.22, -3.24], ["In", 3.25, -3.21, 0.01], ["In", 0.0, -3.22, 3.26], ["In", -3.24, 0.03, -3.24], ["In", 3.24, 0.04, 3.25], ["In", -3.24, 0.03, 3.25], ["In", 3.25, 0.03, -3.24], ["In", 0.0, 3.27, -3.23], ["In", 3.24, 3.27, 0.01], ["In", -3.24, 3.27, 0.0], ["In", 0.0, 3.27, 3.24]]}}}, "notes": {"on all the methods": ["Charges from +2 to −2 were calculated, in a supercell of 54 atoms whose images lie 13.8 Å apart. There, at one mean-value k-point, away from Γ, VASP relaxed 18 defect structures with PBEsol, and then, with r²SCAN+rVV10, the best at each charge that the defect held. A relaxation stops, often at its first step in the second functional, once it is predicted to gain under 4 meV more in the first or 8 meV in the second (16 after its first step), and that gain is counted. One that runs out of steps may have up to 50 meV left. The size correction (after Kumagai and Oba) uses a static permittivity of 16.0, from our DFT code's perturbation theory with HSE06. That permittivity may not be converged. Of the structures in PBEsol, 4 began from random distortions, at a charge of 0. Where PBEsol left other forms near the best there, the lowest few were relaxed in r²SCAN+rVV10 too. That stage found no clearly lower state that is counted.", "At a charge of 0, it has 4 Sb at 2.70 Å, where In had 4 Sb at 2.82 Å.", "An electron that might trap itself beside it wasn't sought.", "Only the nearest neighbours are listed, so longer bonds may be left out.", "Every value leaves out spin–orbit coupling.", "The host was relaxed with its symmetry kept. On a coarser k-mesh that both codes took, VASP's gap with the supercell's PAW files differs from our DFT code's in HSE06 by +0.021 eV (+5.8%), and in DD-RSH-CAM by +0.098 eV (+22.5%). The conduction-band bottom is set by our DFT code's gap, so depths below it from VASP's cells would change by as much against VASP's own.", "DD-RSH-CAM's share of exact exchange comes from the electronic permittivity in HSE06, since r²SCAN nearly closes the gap, and wasn't made self-consistent. Fitted to the screening in the random-phase approximation on r²SCAN's bands, its inverse range is 1.12 Å⁻¹.", "Spin–orbit coupling closes the host's gap in r²SCAN, or nearly does, and may invert its bands, so that gap's change may understate how far the edges move.", "The search can still miss a lower structure. In 91 settled defects of a random sample, twelve further random starting structures at each charge that they held lowered the least energy at some Fermi level by over 0.1 eV in 11, in r²SCAN's first supercell. The median of those falls was 0.4 eV (17% of the gap), and the largest 1.9 eV. Counting unstable charges too, 27 of 424 states fell by over 0.1 eV. This record's values include no such further random structures.", "To scale any error here, 0.1 eV is 28% of this crystal's gap in HSE06. The tests and other runs of ours that the methods' notes cite mostly used earlier builds of the programs."], "on r²SCAN+rVV10": ["Aligned by the mean electrostatic potential, HSE06's valence-band top lies 0.20 eV below r²SCAN+rVV10's, and its conduction-band bottom 0.05 eV above r²SCAN+rVV10's, whose gap is 0.11 eV with the supercell's settings. Spin–orbit coupling is left out, and may narrow that gap by up to a few tenths of an eV. Unless it is said below, a deep level stays put while those edges move, so its depth changes by that edge's shift.", "With r²SCAN+rVV10, VASP also relaxed the states that are stable or nearly so in a larger supercell, of 128 atoms whose images lie 18.4 Å apart, and corrected them likewise. That changed their energies by −0.01 eV at 0. In that cell they and the perfect crystal were last relaxed with four k-points in place of one, which by itself changed their energies by up to 0.01 eV. The results include those changes, while the structures are the first cell's. Any other charge takes the change of the nearest one that was repeated. Counting from the valence-band top, the first cell alone gave no level in the gap.", "The defect is neutral at every Fermi level, with no level in the gap.", "The chemical potentials rest on energies at 0 K in r²SCAN+rVV10, by our DFT code, of the elements, the host and any competing phases, each relaxed within its symmetry and searched for lower magnetic states in small cells. Those phases were picked from lists of known and predicted crystals by earlier calculations and learned potentials' estimates, so one may have been missed. Unmeasured cells that seem to be only the host with a little of the guest weren't counted.", "The formation energy depends only on the difference between the two chemical potentials, and other pairs may give the same."], "on HSE06": ["Our DFT code then relaxed the perfect cell and one of the defect's structures in HSE06, on the same lattice but without dispersion forces. The perfect cell's atoms hardly moved. The valence-band top is the perfect cell's highest level, moved by HSE06's step from its k-point to the true top, and the gap of 0.4 eV is HSE06's by our DFT code. Spin–orbit coupling is left out, and may narrow that gap by up to a few tenths of an eV.", "At each structure's end our DFT code searched for a lower electronic state, with the net spin free. The atoms were held in that search, so it can miss a state that is lower only once they have moved. For the states that count it found none more than 0.03 eV lower.", "With r²SCAN+rVV10, VASP also relaxed the states that are stable or nearly so in a larger supercell, of 128 atoms whose images lie 18.4 Å apart, and corrected them likewise. That changed their energies by −0.01 eV at 0. In that cell they and the perfect crystal were last relaxed with four k-points in place of one, which by itself changed their energies by up to 0.01 eV. HSE06 wasn't run in that cell, and its energies at those charges are given the same changes. Any other charge takes the change of the nearest one that was repeated.", "The defect is neutral at every Fermi level, with no level found in the gap. No positive state was found to be stable in the gap. No negative state was found to be stable in the gap.", "Counting from the valence-band top, the study from r²SCAN+rVV10's energies, in the same gap, has no level in the gap.", "The defect's own relaxation in HSE06 gained 0.00 eV at 0."], "on DD-RSH-CAM": ["Our DFT code then relaxed the perfect cell and one of the defect's structures in DD-RSH-CAM, on the same lattice but without dispersion forces. The perfect cell's atoms hardly moved. The valence-band top is the perfect cell's highest level, moved by DD-RSH-CAM's step from its k-point to the true top, and the gap of 0.4 eV is DD-RSH-CAM's by our DFT code. Spin–orbit coupling is left out, and may narrow that gap by up to a few tenths of an eV. DD-RSH-CAM's share of exact exchange falls from 100% at short range to 7% at long range, which is the inverse of the crystal's electronic permittivity, and is half way between at 0.4 Å.", "At each structure's end our DFT code searched for a lower electronic state, with the net spin free. The atoms were held in that search, so it can miss a state that is lower only once they have moved. For the states that count it found none more than 0.03 eV lower.", "With r²SCAN+rVV10, VASP also relaxed the states that are stable or nearly so in a larger supercell, of 128 atoms whose images lie 18.4 Å apart, and corrected them likewise. That changed their energies by −0.01 eV at 0. In that cell they and the perfect crystal were last relaxed with four k-points in place of one, which by itself changed their energies by up to 0.01 eV. DD-RSH-CAM wasn't run in that cell, and its energies at those charges are given the same changes. Any other charge takes the change of the nearest one that was repeated.", "The defect is neutral at every Fermi level, with no level found in the gap. No positive state was found to be stable in the gap. No negative state was found to be stable in the gap.", "Counting from the valence-band top, the study from r²SCAN+rVV10's energies, in HSE06's gap of 0.4 eV, has no level in the gap.", "The defect's own relaxation in DD-RSH-CAM gained 0.00 eV at 0."]}, "run_times": ["HSE06 single point, with a search for lower states, in our DFT code (54 atoms): 195 s on 8 vCPUs (AMD EPYC).", "HSE06 relaxation, with a search for lower states, in our DFT code, 2 runs (54 atoms): 96 to 193 s each on 8 vCPUs (AMD EPYC).", "HSE06 band edges of the host in our DFT code (2 atoms): 6 s on 16 vCPUs (AMD EPYC).", "DD-RSH-CAM single point, with a search for lower states, in our DFT code (54 atoms): 255 s on 8 vCPUs (AMD EPYC).", "DD-RSH-CAM relaxation, with a search for lower states, in our DFT code, 2 runs (54 atoms): 141 to 229 s each on 8 vCPUs (AMD EPYC).", "DD-RSH-CAM band edges of the host in our DFT code (2 atoms): 6 s on 16 vCPUs (AMD EPYC).", "HSE06 single point of a reference in our DFT code, 2 runs (1 atoms): 11 to 15 s each on 8 vCPUs (AMD EPYC).", "r²SCAN+rVV10 single point, with a search for lower states, in our DFT code, 2 runs (54 atoms): 46 to 120 s each on 8 vCPUs (AMD EPYC, Intel Xeon).", "r²SCAN+rVV10 single point of a reference in our DFT code, 2 runs (1 atoms): 3 to 4 s each on 8 vCPUs (AMD EPYC)."]}